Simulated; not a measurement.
{"formula": "Pb2Cu2Cl7", "space_group": "C2/m", "property": "refractive index and optical absorption", "method": {"name": "r²SCAN+rVV10 by independent particles, moved to HSE06's gap, without excitons, local fields, phonons or spin–orbit coupling", "program": "dft", "known_error": "We have no test on magnets, and in our tests on 54 other crystals with direct gaps over 1.2 eV, it missed the refractive index measured below the gap by 3% on average."}, "notes": ["The onsets share the error of HSE06's gap. In our tests on 44 magnetic insulators of 3d metals, HSE06 missed the measured gap, mostly an edge of absorption, by 0.7 eV on average, and was usually too wide.", "Coordinates of k are in the reciprocal axes of the conventional cell.", "The remaining notes are on the crystal's structure and ground state.", "r²SCAN binds monovalent Cu in halides too weakly against divalent Cu and the metal, by 0.3 to 0.5 eV for each Cu atom in our tests against measurement. So it makes the real CuCl, CuBr and CuI unstable, and halides with less Cu too stable.", "Without a U, the gap in r²SCAN+rVV10 of a compound with moments on an open d shell can be several times too narrow.", "r²SCAN+rVV10 can choose the wrong magnetic order, or give one to a crystal that really has none."], "caution": "Some of these results are doubtful; see the notes after them.", "structure": {"cell": {"a": 8.948, "b": 10.493, "c": 6.458, "beta": 98.92}, "sites": [["Pb", "4g", 0, 0.2807, 0], ["Cu", "4i", 0.2427, 0, 0.4486], ["Cl", "2c", 0, 0, 0.5], ["Cl", "4i", 0.3703, 0, 0.7827], ["Cl", "8j", 0.2226, 0.3197, 0.7337]], "relaxed_in": "r²SCAN+rVV10", "starting_structure": "a calculated one from the Alexandria database"}, "values": {"refractive_index_at_long_wavelengths": 2.37, "electronic_permittivity": 5.77, "refractive_index_at_589_nm": 1.32, "refractive_index_at_589_nm_by_polarisation": {"at 11° from a": 0.01, "at 20° from c": 1.96, "along b": 1.97}, "birefringence_at_long_wavelengths": 0.94, "birefringence_at_589_nm": 1.962, "abbe_number": null, "onset_of_direct_absorption_at_1_per_μm_eV": 1.11, "onset_above_band_gap_eV": 0.08, "onset_of_direct_absorption_at_10_per_μm_eV": 1.2, "direct_absorption_at_589_nm_per_μm": null, "efficiency_of_an_ideal_solar_cell_0.5_μm_thick_by_direct_absorption_percent": 27.2}, "ground_state": {"method": "r²SCAN+rVV10", "program": "dft", "energy_above_hull_meV_per_atom": 87, "magnetic_order": "ferromagnetic", "kind_of_order_is_decided_in_this_method": false}, "notes_on_the_results": {"notes": ["Every transition is moved up by 0.71 eV, which makes the least direct gap 1.07 eV, as in HSE06. The band gap in HSE06 is 1.03 eV, and without phonons nothing is absorbed between the two.", "The transition across r²SCAN+rVV10's least direct gap, at a point near k = (0.79, 0, −0.17), is forbidden or nearly so: its Kane energy 2|p|²/m is under 0.01 eV. No transition at that point up to 3.0 eV higher has a mean Kane energy of 1 eV.", "The polarisations' onsets lie close together: their spread, from where one reaches 1 per μm to where all do, is 0.06 eV.", "Up to 8 eV, the mean ε₂, smoothed by 0.1 eV, has peaks of 7.8 at 1.5 eV and 4.7 at 6.7 eV.", "Light of 589 nm lies above the direct gap, so the index there is the real part of a complex one, which we haven't tested and which can change fast with the wavelength. The mean index rises by 0.4780 from 656 to 486 nm, for an Abbe number of 0.7, which doesn't count, since the crystal absorbs at or near those wavelengths.", "The mean indices, the absorption, its onsets and the efficiency are from n and k averaged over the three principal polarisations, whose permittivities are the eigenvalues of the complex tensor. The electronic permittivity is the mean of those eigenvalues in the static limit, and so needn't be the mean index squared. At 589 nm the three polarisations have indices of 0.01, 1.96 and 1.97, and coefficients 4πk/λ of 23, 1.5 and 1.6 per μm. Where the polarisations differ much, a real film or powder can be far from their mean, depending on its grains' size and orientation. For the first polarisation, ε₁ is negative, and a flat face would reflect 98% of the light, so the coefficient says how fast light dies away inside the crystal, and not how much of a beam is absorbed. No mean absorption is given at that wavelength, since at least one polarisation both absorbs and has a negative ε₁, with a reflectance of over 90%, so its coefficient is no fair measure of its absorption. Strong transitions at lower photon energies push at least one polarisation's ε₁ near or below zero there. Local fields and those transitions' lifetimes would move and weaken that resonance, so the values at this wavelength are only rough.", "Sunlight (AM1.5G) offers 46.5 mA/cm² above the band gap of 1.03 eV, of which a film 500 nm thick on a mirror, with no reflection at its front, absorbs 40.1. With only the radiative loss of a perfect absorber with that gap, a film's efficiency would be 27.2%. That is as uncertain as the absorption near the edge.", "At photon energies where a polarisation has a negative ε₁ and an ε₂ under 0.05, it reflects light and hardly absorbs it, so its k counts as zero in the absorption, the onsets and the efficiency.", "The shift exceeds the gap that it corrects, so the strength of the absorption near the edge is uncertain. Where that absorption is strong, the index is uncertain too, even at long wavelengths. In a magnet one shift for all transitions is crude, and those within an ion's own shell, which colour many such crystals, are missing. If p, d or f levels of Pb form a band edge, spin–orbit coupling mixes them, which can brighten a weak or forbidden transition, though not one that parity forbids.", "The remaining notes are on the crystal's structure and ground state.", "The magnetic order is undecided, since the lowest states are too close to rank with confidence.", "The gap depends on the order: in r²SCAN+rVV10 and on the same k-points, another state, with opposed spins and no net moment, has a gap that is 0.14 eV wider."]}, "run_times": {"this_property": ["HSE06 single point with band energies (11 atoms, 24 k-points, bands at 6 k-points, spin-polarised): 40 s on 16 vCPUs (Intel Xeon).", "r²SCAN+rVV10 single point with independent-particle optics (11 atoms, 144 k-points, 36-point k-mesh for the optics, 112 bands, k·p interpolation between the k-points, spin-polarised): 51 s on 16 vCPUs (Intel Xeon).", "r²SCAN+rVV10 single point with independent-particle optics (11 atoms, 144 k-points, 1 k-point for the optics, 15 empty bands, spin-polarised): 59 s on 16 vCPUs (Intel Xeon).", "Together these used 40 vCPU-minutes."]}}